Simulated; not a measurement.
{"formula": "KBi2CuS4", "space_group": "Cmc2_1", "property": "elastic stiffness", "method": {"name": "r²SCAN, from the stresses under strains of about 1% with the atoms relaxed, at 0 K", "program": "dft", "known_error": "In our tests of r²SCAN on semiconductors and insulators without moments, the bulk modulus was typically 6% from the measured one (167 crystals), and the shear modulus 4%, mostly too high (57)."}, "notes": ["The constants are the independent ones, in Voigt's notation, with x along a and y in the plane of a and b.", "The first three moduli are a polycrystal's, as Hill's means of Reuss's and Voigt's bounds, and they give the sound speeds and the Debye temperature. The hydrostatic bulk modulus is a single crystal's, in the limit of zero pressure. The minimum conductivity is Cahill's estimate of what vibrations alone would carry in the same solid fully disordered, at high temperature, and isn't the crystal's.", "An elastically stable crystal can still have unstable vibrations.", "The values leave out spin–orbit coupling.", "The remaining notes are on the crystal's structure and ground state.", "The ground state's two gaps alone don't show whether spin–orbit coupling has inverted the bands.", "r²SCAN puts Cu's and Ag's filled d levels too high, so such a compound's gap is typically 0.6 to 1.1 eV too narrow, and can close.", "With spin–orbit coupling a gap in r²SCAN is usually too narrow, unless the bands are inverted, so it needn't be nearer the real one than the gap without."], "structure": {"cell": {"a": 4.022, "b": 13.821, "c": 14.33}, "sites": [["K", "4a", 0, 0.1112, 0], ["Bi", "4a", 0, 0.3493, 0.2098], ["Bi", "4a", 0, 0.3817, 0.827], ["Cu", "4a", 0, 0.1486, 0.5262], ["S", "4a", 0, 0.0158, 0.78], ["S", "4a", 0, 0.2546, 0.373], ["S", "4a", 0, 0.2671, 0.6431], ["S", "4a", 0, 0.4289, 0.0065]], "relaxed_in": "r²SCAN", "starting_structure": "a measured one from the Crystallography Open Database"}, "values": {"bulk_modulus_GPa": 30.0, "shear_modulus_GPa": 20.2, "young_modulus_GPa": 49.4, "poisson_ratio": 0.23, "elastically_stable": true, "elastic_constants_GPa": {"C11": 98.1, "C12": 24.6, "C13": 12.7, "C22": 48.4, "C23": 14.7, "C33": 40.3, "C44": 16.8, "C55": 17.3, "C66": 27.2}, "density_g_per_cm3": 5.41, "hydrostatic_bulk_modulus_GPa": 27.8, "bulk_modulus_bounds_GPa": [27.8, 32.3], "shear_modulus_bounds_GPa": [19.1, 21.2], "universal_anisotropy_index": 0.73, "bulk_over_shear_modulus": 1.49, "young_moduli_along_x_y_z_GPa": [84.8, 38.8, 35.5], "linear_compressibilities_along_x_y_z_per_TPa": [4.6, 12.6, 18.8], "longitudinal_sound_speed_km_per_s": 3.24, "transverse_sound_speed_km_per_s": 1.93, "mean_sound_speed_km_per_s": 2.14, "debye_temperature_K": 218, "minimum_lattice_thermal_conductivity_W_per_m_K": 0.46}, "ground_state": {"method": "r²SCAN", "program": "dft", "energy_above_hull_meV_per_atom": 1, "magnetic_order": "none"}, "run_times": {"this_property": ["r²SCAN relaxation in a fixed cell for the elastic constants, 7 runs (16 atoms, 180 k-points): from 37 s (5 steps) to 2.0 min (9 steps) on 16 vCPUs (AMD EPYC), summing to 11 min.", "r²SCAN single point for the elastic constants (16 atoms, 180 k-points): 15 s on 16 vCPUs (AMD EPYC).", "Together these used 2.9 vCPU-hours."]}}